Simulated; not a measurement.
{"title": "N in place of P, by its depth in InP(001)-2×4 with mixed dimers", "sort": "surface segregation", "process": "epitaxy on InP from the vapour, or its doping, pretreatment or contamination", "equation": "N (deep) + P (shallow) → N (shallow) + P (deep)", "surface": "InP(001)-2×4 with mixed dimers: one In–P dimer on a whole layer of paired In atoms. It is clean.", "series": [{"series": "surface segregation, as the dopant changes (its sublattice: anion sites; crystal: InP; face: (001)-2×4 with mixed dimers; cover: none)", "what_changes": "the dopant", "here": "N"}, {"series": "surface segregation, as the face changes (dopant: N; its sublattice: anion sites; crystal: InP; cover: none)", "what_changes": "the face", "here": "(001)-2×4 with mixed dimers"}], "method": {"slab": "The slab has 11 atomic layers, and was built at the bulk's r²SCAN+rVV10 lattice constants. Its lowest two layers are held, as is the underside's ending of H on three dangling bonds in four. The top's reconstruction and cover were chosen, and weren't tested against others. The dopant was relaxed from the lattice's sites. No other form, such as an interstitial, was searched for. For this record DFT relaxed all but the 56 held atoms of the slab's 188 (In₈₂P₈₁NH₂₄), in a periodic cell of 16.65 by 16.65 Å at 90° (2.77 nm²) that is 27.5 Å high.", "dft": "Plane-wave PAW DFT in our DFT code, with a cutoff of 510 eV (around which the plane waves fade out), the single k-point (0.25, 0.25), Gaussian smearing of 0.02 eV and a dipole correction. Structures were converged on r²SCAN+rVV10's own forces, to 0.03 eV/Å unless a doubt says otherwise, by our optimiser, in which a learned potential only chooses the next point. Each energy is then a single point with a search for lower electronic states, magnetic ones included. The values in HSE06-D3(BJ), rev-vdW-DF2, RPBE and ωB97M-V are such single points on r²SCAN+rVV10's structures, and not those methods' own minima or saddles. RPBE has no dispersion term, so can put a state that dispersion binds, as it does a large adsorbed molecule, far too high.", "search": "Each slab was relaxed by DFT from the built lattice, with no search for rebuilt forms, so a lower form may exist."}, "known_errors": ["This sort of step missed our check against measurements. Against 6 measured segregation enthalpies on Si(001) and Ge(001), r²SCAN+rVV10 was off by 0.29 eV on average (53% of their mean size), and too low in 4. On the same structures the error was 0.30 eV (53%) in HSE06-D3(BJ), 0.26 eV (47%) in rev-vdW-DF2, 0.28 eV (51%) in RPBE. Of 9 differences over 0.3 eV between those cases, r²SCAN+rVV10 had the right sign in 8, and was off by 0.39 eV (72%) on average. The references are all one laboratory's, from growth that may not have reached equilibrium, and no compound was checked.", "On our structures, mostly of non-metals, VASP's single points repeated 133 of r²SCAN+rVV10's barriers to 0.008 eV on average (1% of their mean size), and 159 reaction energies to 0.012 eV (1%). A finer k-mesh moved such values by under 0.01 eV on average (under 1%), and by 0.17 eV at most.", "Segregation energies can depend more on the k-mesh than that average, where the dopant gives a carrier. A dopant can also give its carrier to the surface's own states, and its energy then needn't have levelled off by the deep reference's layer.", "Energies are electronic ones, extrapolated to no smearing, with no zero-point, thermal or entropy terms and no spin–orbit coupling. They hold for this slab and coverage, and the slab's size wasn't varied for this case."], "doubts": ["Some of these results are doubtful; see the notes after them."], "values": [{"quantity": "segregation energy to the top atomic layer", "definition": "The neutral slab's energy with the N atom there, less that with it in the seventh atomic layer, so it's negative where the shallower site is favoured. There is one N atom to 277 Å² of the face, so neither state is the dilute bulk's. Where a layer has several such sites, the lowest counts.", "eV": {"r²SCAN+rVV10": 0.34, "HSE06-D3(BJ)": 0.24, "rev-vdW-DF2": 0.31, "RPBE": 0.29, "ωB97M-V": 0.34}, "agreement": "The slab's 4 methods with dispersion agree on the sign, and span 0.10 eV, or 29% of r²SCAN+rVV10's value. RPBE, without dispersion, has the same sign as r²SCAN+rVV10."}, {"quantity": "segregation energy to the third atomic layer", "definition": "As for the value before, at this site.", "eV": {"r²SCAN+rVV10": -0.26, "HSE06-D3(BJ)": -0.27, "rev-vdW-DF2": -0.19, "RPBE": -0.21, "ωB97M-V": -0.33}, "agreement": "The slab's 4 methods with dispersion agree on the sign, and span 0.14 eV, or 54% of r²SCAN+rVV10's value. RPBE, without dispersion, has the same sign as r²SCAN+rVV10."}, {"quantity": "segregation energy to the fifth atomic layer", "definition": "As for the value before, at this site.", "eV": {"r²SCAN+rVV10": -0.16, "HSE06-D3(BJ)": -0.18, "rev-vdW-DF2": -0.13, "RPBE": -0.11, "ωB97M-V": -0.2}, "agreement": "The slab's 4 methods with dispersion agree on the sign, and span 0.07 eV, or 44% of r²SCAN+rVV10's value. RPBE, without dispersion, has the same sign as r²SCAN+rVV10."}], "states": {"about": "All of these are r²SCAN+rVV10's, unless a key names another method. An atom's number is its place in the cell, and a bonded neighbour is any atom within about 1.3 times the sum of the covalent radii, which at a saddle can be a mere contact. A slab's gap and edges are those of the whole thin slab at its k-points, surface states and underside included, so they aren't the material's own. Those points omit Γ, so they can overstate even the slab's gap, and serve only to compare states. The dipole is the whole cell's, and is positive where its positive end is on top.", "each": [{"state": "N in the top atomic layer", "formula": "In₈₂P₈₁NH₂₄", "forms_relaxed_by_dft": 1, "bonded_neighbours_Å": {"N3": "In14 2.11, In15 2.11, In2 2.12"}, "bader_charges_e": {"N3": -1.42}, "gap_eV": {"r²SCAN+rVV10": 1.4, "HSE06-D3(BJ)": 1.71}, "band_edges_from_the_vacuum_eV": {"r²SCAN+rVV10": {"highest_filled": -4.6, "lowest_empty": -3.2}, "HSE06-D3(BJ)": {"highest_filled": -4.67, "lowest_empty": -2.96}}, "dipole_e_Å": 0.37, "positions_Å": "In2 8.39 7.61 21.17; N3 8.39 9.71 20.93; In14 6.64 10.30 19.91; In15 10.14 10.30 19.91"}, {"state": "N in the third atomic layer", "formula": "In₈₂P₈₁NH₂₄", "forms_relaxed_by_dft": 4, "bonded_neighbours_Å": {"N30": "In46 2.18, In47 2.19, In14 2.23, In10 2.30"}, "bader_charges_e": {"N30": -1.47}, "gap_eV": {"r²SCAN+rVV10": 1.37, "HSE06-D3(BJ)": 1.67}, "band_edges_from_the_vacuum_eV": {"r²SCAN+rVV10": {"highest_filled": -4.64, "lowest_empty": -3.28}, "HSE06-D3(BJ)": {"highest_filled": -4.72, "lowest_empty": -3.04}}, "dipole_e_Å": 0.3, "positions_Å": "In10 6.13 6.59 19.88; In14 6.42 10.11 19.77; N30 6.29 8.35 18.41; In46 4.45 8.35 17.23; In47 8.13 8.30 17.23"}, {"state": "N in the fifth atomic layer", "formula": "In₈₂P₈₁NH₂₄", "forms_relaxed_by_dft": 3, "bonded_neighbours_Å": {"N59": "In75 2.22, In74 2.22, In47 2.23, In43 2.23"}, "bader_charges_e": {"N59": -1.46}, "gap_eV": {"r²SCAN+rVV10": 1.27, "HSE06-D3(BJ)": 1.58}, "band_edges_from_the_vacuum_eV": {"r²SCAN+rVV10": {"highest_filled": -4.67, "lowest_empty": -3.4}, "HSE06-D3(BJ)": {"highest_filled": -4.74, "lowest_empty": -3.16}}, "dipole_e_Å": 0.28, "positions_Å": "In43 8.39 4.47 16.98; In47 8.39 8.06 16.90; N59 8.39 6.23 15.63; In74 6.55 6.23 14.39; In75 10.23 6.25 14.39"}, {"state": "N in the seventh atomic layer", "formula": "In₈₂P₈₁NH₂₄", "forms_relaxed_by_dft": 2, "bonded_neighbours_Å": {"N94": "In110 2.23, In74 2.23, In78 2.23, In111 2.24"}, "bader_charges_e": {"N94": -1.46}, "gap_eV": {"r²SCAN+rVV10": 1.42, "HSE06-D3(BJ)": 1.72}, "band_edges_from_the_vacuum_eV": {"r²SCAN+rVV10": {"highest_filled": -4.68, "lowest_empty": -3.27}, "HSE06-D3(BJ)": {"highest_filled": -4.76, "lowest_empty": -3.03}}, "dipole_e_Å": 0.27, "positions_Å": "In74 6.30 6.49 14.02; In78 6.32 10.16 14.03; N94 6.31 8.33 12.75; In110 4.46 8.33 11.50; In111 8.13 8.32 11.44"}]}, "notes_on_the_results": {"doubts": ["As DFT relaxed the state “N in the top atomic layer”, N3–In14 and N3–In15 formed."]}, "run_times": ["r²SCAN+rVV10 relaxation in our DFT code, with the learned potential PET-MAD choosing the steps, 10 runs (188 atoms): 305 to 1,995 s each on 16 vCPUs (AMD EPYC, Intel Xeon).", "r²SCAN+rVV10 single point in our DFT code, with a search for lower electronic states, 10 runs (188 atoms): 386 to 1,200 s each on 16 vCPUs (AMD EPYC, Intel Xeon, Intel Xeon 6975P-C).", "rev-vdW-DF2 single point in our DFT code, with a search for lower electronic states, 4 runs (188 atoms): 213 to 356 s each on 16 vCPUs (AMD EPYC, Intel Xeon).", "RPBE single point in our DFT code, with a search for lower electronic states, 4 runs (188 atoms): 220 to 568 s each on 16 vCPUs (Intel Xeon, Intel Xeon 6975P-C).", "HSE06-D3(BJ) single point in our DFT code, with a search for lower electronic states, 4 runs (188 atoms): 1,097 to 3,506 s each on 32 vCPUs (AMD EPYC, Intel Xeon).", "ωB97M-V single point in our DFT code, with a search for lower electronic states, 3 runs (188 atoms): 3,702 to 5,481 s each on 32 vCPUs (AMD EPYC, Intel Xeon).", "ωB97M-V single point in our DFT code, with a search for lower electronic states (188 atoms): 145 s on one H100."]}